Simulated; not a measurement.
{"formula": "NbO2I", "space_group": "Pnma", "property": "infrared spectrum", "method": {"name": "r²SCAN+rVV10, from the harmonic vibrations at Γ and the Born charges, with the response to a field in r²SCAN", "program": "dft", "known_error": "In our tests of r²SCAN on 200 measured infrared and Raman lines of 41 crystals, half of the frequencies were within 1.6% and nine in ten within 7%, soft ones worst, but no intensity was compared with a measurement."}, "notes": ["By symmetry, the optical modes are 8Ag + 4B1g + 8B2g + 4B3g, seen in Raman spectra alone; 7B1u + 3B2u + 7B3u, seen in infrared spectra alone; and 4Au, seen in neither.", "Only a few kinds of bond are examined in naming a mode's motion, so it may also stretch others.", "The lines are at their harmonic, transverse frequencies. Stability away from Γ wasn't calculated. Intensities are areas, averaged over directions and for a mole of the formula as it's written. A relative one has the largest as 100, and is null where symmetry forbids the line. Brackets give the direction of the field that is absorbed. Only the main shares of the kinetic energy are given.", "The values leave out spin–orbit coupling.", "The remaining notes are on the crystal's structure and ground state.", "The gap in r²SCAN+rVV10 is typically 20 to 30% too narrow, by our tests."], "caution": "Some of these results are doubtful; see the notes after them.", "structure": {"cell": {"a": 20.953, "b": 3.763, "c": 3.917}, "sites": [["Nb", "4c", 0.0662, 0.25, 0.0473], ["O", "4c", 0.0723, 0.25, 0.5041], ["O", "4c", 0.4679, 0.25, 0.4948], ["I", "4c", 0.3251, 0.25, 0.4984]], "relaxed_in": "r²SCAN+rVV10", "starting_structure": "a calculated one from the Materials Project"}, "values": {"infrared_active_lines": 17, "strongest_line_cm-1": 627, "its_intensity_km_per_mol": 2706, "total_intensity_km_per_mol": 5527, "highest_polar_longitudinal_frequency_cm-1": 849, "lines": [{"frequency_cm-1": 18, "symmetry": "B3u (∥ a)", "relative_intensity": 0, "raman_active": false, "kinetic_energy": "I 46%, Nb 40%"}, {"frequency_cm-1": 20, "symmetry": "Au", "relative_intensity": null, "raman_active": false, "kinetic_energy": "I 44%, Nb 42%"}, {"frequency_cm-1": 29, "symmetry": "B1u (∥ c)", "relative_intensity": 0, "raman_active": false, "kinetic_energy": "I 48%, Nb 39%"}, {"frequency_cm-1": 45, "symmetry": "Ag", "relative_intensity": null, "raman_active": true, "kinetic_energy": "I 89%"}, {"frequency_cm-1": 51, "symmetry": "B2g", "relative_intensity": null, "raman_active": true, "kinetic_energy": "I 88%"}, {"frequency_cm-1": 57, "symmetry": "B3g", "relative_intensity": null, "raman_active": true, "kinetic_energy": "I 96%"}, {"frequency_cm-1": 65, "symmetry": "B1g", "relative_intensity": null, "raman_active": true, "kinetic_energy": "I 96%"}, {"frequency_cm-1": 79, "symmetry": "B1u (∥ c)", "relative_intensity": 0, "raman_active": false, "kinetic_energy": "I 50%, Nb 38%"}, {"frequency_cm-1": 81, "symmetry": "B3u (∥ a)", "relative_intensity": 0, "raman_active": false, "kinetic_energy": "I 54%, Nb 34%"}, {"frequency_cm-1": 90, "symmetry": "B2u (∥ b)", "relative_intensity": 3, "raman_active": false, "kinetic_energy": "I 49%, Nb 44%"}, {"frequency_cm-1": 94, "symmetry": "Au", "relative_intensity": null, "raman_active": false, "kinetic_energy": "I 55%, Nb 38%"}, {"frequency_cm-1": 100, "symmetry": "B2g", "relative_intensity": null, "raman_active": true, "kinetic_energy": "I 44%, Nb 43%"}, {"frequency_cm-1": 102, "symmetry": "Ag", "relative_intensity": null, "raman_active": true, "kinetic_energy": "Nb 52%, I 31%, O 17%"}, {"frequency_cm-1": 120, "symmetry": "B2g", "relative_intensity": null, "raman_active": true, "kinetic_energy": "I 61%, Nb 28%"}, {"frequency_cm-1": 124, "symmetry": "Ag", "relative_intensity": null, "raman_active": true, "kinetic_energy": "I 72%, Nb 19%"}, {"frequency_cm-1": 173, "symmetry": "B3u (∥ a)", "relative_intensity": 0, "raman_active": false, "kinetic_energy": "I 49%, Nb 38%"}, {"frequency_cm-1": 178, "symmetry": "B3g", "relative_intensity": null, "raman_active": true, "kinetic_energy": "Nb 94%"}, {"frequency_cm-1": 178, "symmetry": "B1g", "relative_intensity": null, "raman_active": true, "kinetic_energy": "Nb 94%"}, {"frequency_cm-1": 179, "symmetry": "B1u (∥ c)", "relative_intensity": 0, "raman_active": false, "kinetic_energy": "I 51%, Nb 32%, O 17%"}, {"frequency_cm-1": 209, "symmetry": "Ag", "relative_intensity": null, "raman_active": true, "kinetic_energy": "O 82%, Nb 17%"}, {"frequency_cm-1": 209, "symmetry": "B2g", "relative_intensity": null, "raman_active": true, "kinetic_energy": "O 82%, Nb 17%"}, {"frequency_cm-1": 230, "symmetry": "B2g", "relative_intensity": null, "raman_active": true, "kinetic_energy": "O 69%, Nb 26%"}, {"frequency_cm-1": 230, "symmetry": "Ag", "relative_intensity": null, "raman_active": true, "kinetic_energy": "O 69%, Nb 26%"}, {"frequency_cm-1": 233, "symmetry": "B2u (∥ b)", "relative_intensity": 15, "raman_active": false, "kinetic_energy": "O 89%"}, {"frequency_cm-1": 233, "symmetry": "Au", "relative_intensity": null, "raman_active": false, "kinetic_energy": "O 89%"}, {"frequency_cm-1": 236, "symmetry": "B3g", "relative_intensity": null, "raman_active": true, "kinetic_energy": "O 96%"}, {"frequency_cm-1": 236, "symmetry": "B1g", "relative_intensity": null, "raman_active": true, "kinetic_energy": "O 96%"}, {"frequency_cm-1": 265, "symmetry": "B3u (∥ a)", "relative_intensity": 3, "raman_active": false, "kinetic_energy": "O 88%"}, {"frequency_cm-1": 280, "symmetry": "B1u (∥ c)", "relative_intensity": 1, "raman_active": false, "kinetic_energy": "O 87%"}, {"frequency_cm-1": 291, "symmetry": "B3u (∥ a)", "relative_intensity": 0, "raman_active": false, "kinetic_energy": "O 82%, Nb 18%"}, {"frequency_cm-1": 292, "symmetry": "B1u (∥ c)", "relative_intensity": 14, "raman_active": false, "kinetic_energy": "O 81%, Nb 19%"}, {"frequency_cm-1": 336, "symmetry": "Ag", "relative_intensity": null, "raman_active": true, "kinetic_energy": "Nb 67%, O 32%"}, {"frequency_cm-1": 336, "symmetry": "B2g", "relative_intensity": null, "raman_active": true, "kinetic_energy": "Nb 67%, O 32%"}, {"frequency_cm-1": 519, "symmetry": "Au", "relative_intensity": null, "raman_active": false, "kinetic_energy": "O 90%", "motion": "stretches Nb–O"}, {"frequency_cm-1": 519, "symmetry": "B2u (∥ b)", "relative_intensity": 44, "raman_active": false, "kinetic_energy": "O 90%", "motion": "stretches Nb–O"}, {"frequency_cm-1": 582, "symmetry": "Ag", "relative_intensity": null, "raman_active": true, "kinetic_energy": "O 99%", "motion": "stretches Nb–O"}, {"frequency_cm-1": 582, "symmetry": "B2g", "relative_intensity": null, "raman_active": true, "kinetic_energy": "O 99%", "motion": "stretches Nb–O"}, {"frequency_cm-1": 614, "symmetry": "B3u (∥ a)", "relative_intensity": 12, "raman_active": false, "kinetic_energy": "O 88%", "motion": "stretches Nb–O"}, {"frequency_cm-1": 627, "symmetry": "B1u (∥ c)", "relative_intensity": 100, "raman_active": false, "kinetic_energy": "O 90%", "motion": "stretches Nb–O"}, {"frequency_cm-1": 630, "symmetry": "Ag", "relative_intensity": null, "raman_active": true, "kinetic_energy": "O 91%", "motion": "stretches Nb–O"}, {"frequency_cm-1": 631, "symmetry": "B2g", "relative_intensity": null, "raman_active": true, "kinetic_energy": "O 91%", "motion": "stretches Nb–O"}, {"frequency_cm-1": 645, "symmetry": "B3u (∥ a)", "relative_intensity": 10, "raman_active": false, "kinetic_energy": "O 92%", "motion": "stretches Nb–O"}, {"frequency_cm-1": 684, "symmetry": "B1u (∥ c)", "relative_intensity": 2, "raman_active": false, "kinetic_energy": "O 87%", "motion": "stretches Nb–O"}, {"frequency_cm-1": 765, "symmetry": "B1g", "relative_intensity": null, "raman_active": true, "kinetic_energy": "O 99%", "motion": "stretches Nb–O"}, {"frequency_cm-1": 765, "symmetry": "B3g", "relative_intensity": null, "raman_active": true, "kinetic_energy": "O 99%", "motion": "stretches Nb–O"}]}, "ground_state": {"method": "r²SCAN+rVV10", "program": "dft", "energy_above_hull_meV_per_atom": 0, "magnetic_order": "none"}, "notes_on_the_results": {"notes": ["The Born charges, as means over directions and each element's atoms, are 6.35 for Nb, −2.75 for O and −0.85 for I. A line's dipole needn't follow from the mean Born charges, since their principal values run from 4.52 to 7.58 for Nb, from −6.41 to −0.97 for O and from −1.47 to −0.12 for I.", "The lowest vibration at Γ, at 18 cm⁻¹, is too near zero to tell whether the crystal would distort."]}, "run_times": {"this_property": ["r²SCAN+rVV10 finite-difference Γ-point phonons with their ground state (16 atoms, 64 k-points): 2.3 min on 16 vCPUs (Intel Xeon).", "r²SCAN DFPT permittivity and Born charges with their ground state (16 atoms, 64 k-points, further k-points of its own for the field's response): 74 s on 16 vCPUs (AMD EPYC).", "Together these used 57 vCPU-minutes."]}}